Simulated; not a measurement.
{"formula": "CsRbInBr3", "space_group": "Cmmm", "property": "orbital make-up of the electronic states", "method": {"name": "r²SCAN+rVV10, with Löwdin's projections of the states", "program": "our DFT code", "known_error": "In our tests on 61 crystals, our DFT code and VASP agreed within 0.05 eV on a centre and 1 point on a share nine times in ten, but another choice of orbitals often changes a share by 10 to 60% of itself, and typically moves a centre by 0.1 eV, or by 0.3 for an early metal's d and 0.7 for a metal's p."}, "notes": ["Our DFT code projects the states on free atoms' orbitals, made orthogonal by Löwdin's method, and our own script averages over energy, so counts and shares are approximate.", "A shell's centre is the mean energy of the middle 80% of its filled states, over all its element's atoms, and its marks are the means around their 10% and 90% points. Its count includes its share of the bonds, so a formally empty shell has one too.", "Energies are from the valence-band top, and states are counted down to −17 eV. A shell may have gaps between its marks, so its centre is a mean and needn't be a level. Weight in a distant band can pull a mark far out, and the centre too.", "The shares of the highest filled and the lowest empty state are means over any states that are degenerate with them. Those within 0.3 eV can differ, since a flatter band nearby can outweigh that state.", "The rest of the states lies in shells that aren't named, such as most elements' outer s, or in no orbital, as between the atoms. Most metals' empty p shells aren't projected on, so their neighbours' counts and shares take in part of that weight.", "The empty d shell of Cs isn't projected on, so the other atoms' shares take in part of that weight.", "These states are calculated without spin–orbit coupling, which would split Br 4p, Cs 5p, In 5p and Rb 4p."], "caution": "The crystal's structure or ground state is in some doubt; see the notes after the results.", "structure": {"cell": {"a": 5.967, "b": 17.653, "c": 8.615}, "sites": [["Cs", "4i", 0, 0.3393, 0], ["Rb", "4j", 0, 0.3361, 0.5], ["In", "4k", 0, 0, 0.3179], ["Br", "4l", 0, 0.5, 0.2562], ["Br", "8n", 0, 0.1725, 0.2588]], "relaxed_in": "r²SCAN+rVV10", "starting_structure": "a calculated one from the Alexandria database"}, "values": {"filled_shells": {"Cs 5p": {"electrons_per_atom": 6.0, "centre_eV": -9.03, "lower_mark_eV": -9.2, "upper_mark_eV": -8.9}, "Rb 4p": {"electrons_per_atom": 6.0, "centre_eV": -11.77, "lower_mark_eV": -11.8, "upper_mark_eV": -11.7}, "In 5s": {"electrons_per_atom": 1.7, "centre_eV": -4.1, "lower_mark_eV": -6.4, "upper_mark_eV": -0.6}, "In 5p": {"electrons_per_atom": 1.1, "centre_eV": null, "lower_mark_eV": null, "upper_mark_eV": -1.8}, "Br 4p": {"electrons_per_atom": 5.6, "centre_eV": -3.25, "lower_mark_eV": -4.3, "upper_mark_eV": -2.5}}, "shares_within_0.3_eV_of_the_valence_band_top_percent": {"In 5s": 49, "Br 4p": 44, "In 5p": 5, "the rest": 3}, "shares_within_0.3_eV_of_the_conduction_band_bottom_percent": {"In 5p": 76, "In 5s": 9, "Br 4p": 9, "the rest": 6}, "shares_of_the_highest_filled_state_percent": {"In 5s": 52, "Br 4p": 44, "In 5p": 2, "the rest": 2}, "shares_of_the_lowest_empty_state_percent": {"In 5p": 78, "Br 4p": 7, "In 5s": 7, "the rest": 7}}, "ground_state": {"method": "r²SCAN+rVV10", "program": "our DFT code", "energy_above_hull_meV_per_atom": 61, "magnetic_order": "none"}, "notes_on_the_results": {"notes": ["Part of In 5p lies far down, among the s bands, which pull its lower mark down to −15.3 eV, and can pull its centre too, which comes out at −5.00 eV, so neither is given as a value.", "The highest energy at which Cs 5p holds most of the states is −8.81 eV, and the next band begins 2.30 eV above that. The highest energy at which Rb 4p holds most of the states is −11.66 eV, and the next band begins 2.45 eV above that.", "The remaining notes are on the crystal's structure and ground state.", "The crystal's relaxation moved far from the starting structure.", "The crystal's relaxation began in space group C2/m with 12 atoms in the primitive cell, and ended within 0.03 Å of the higher symmetry of space group Cmmm.", "At its size, the gap in r²SCAN+rVV10 is typically 20 to 40% too narrow, by our tests, and can be under half the real one."]}, "run_times": {"this_property": ["Our DFT code, r²SCAN+rVV10 single point with density of states (12 atoms, 100 k-points, 700-point k-mesh for the density of states): 77 s on 16 vCPUs (Intel Xeon)."]}}